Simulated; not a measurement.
{"formula": "MnIrP", "space_group": "Pnma", "property": "electric field gradients and quadrupole couplings", "method": {"name": "r²SCAN", "program": "dft", "known_error": "These runs use the DFT code's usual PAW data, as the ground state did."}, "notes": ["The gradients are for atoms at rest. Vzz is the tensor's principal value of largest size. A coupling is the size of eQVzz/h, for the isotope's tabulated quadrupole moment Q (Stone, IAEA, INDC(NDS)-0833, 2021).", "Spin–orbit coupling is left out, which can move the gradients at and beside Ir. In our tests it moved some heavy elements' by next to nothing, and Bi's in Bi₂Se₃ by over half.", "The gradients are those of the magnetic state, whose order, uneven filling of the orbitals or slight distortion can give a site a gradient or an asymmetry that the structure's symmetry forbids. Where it makes a site's atoms differ, the largest is given. An NQR line leaves out the hyperfine field of that order, which would split it.", "The remaining notes are on the crystal's structure and ground state.", "r²SCAN can give a metal moments that are too large, or that the real one lacks, and can choose the wrong order.", "r²SCAN's large moments on Mn made several metals' volumes over 5% too large in our tests."], "caution": "Some of these results are doubtful; see the notes after them.", "structure": {"cell": {"a": 6.274, "b": 3.756, "c": 6.993}, "sites": [["Mn", "4c", 0.0287, 0.25, 0.1667], ["Ir", "4c", 0.1516, 0.25, 0.5643], ["P", "4c", 0.2639, 0.25, 0.8777]], "relaxed_in": "r²SCAN", "starting_structure": "a calculated one from the Open Quantum Materials Database"}, "values": {"sites": {"Mn": {"Vzz_1e21_V_per_m2": -2.63, "asymmetry": 0.11, "isotope": "55Mn", "quadrupole_coupling_size_MHz": 21.0, "highest_NQR_line_MHz": 6.29}, "Ir": {"Vzz_1e21_V_per_m2": -8.43, "asymmetry": 0.14, "Vzz_axis": "along c", "isotope": "191Ir", "quadrupole_coupling_size_MHz": 166, "highest_NQR_line_MHz": 83.4}, "P": {"Vzz_1e21_V_per_m2": -1.97, "asymmetry": 0.84}}}, "ground_state": {"method": "r²SCAN", "program": "dft", "energy_above_hull_meV_per_atom": 15, "magnetic_order": "ferromagnetic"}, "notes_on_the_results": {"notes": ["Among the atoms of Ir, Vzz lies along 2 different directions.", "By Löwdin's projections in the DFT code, Ir's d orbitals hold 8.18 electrons, and dxy + dx²−y² − (dxz + dyz)/2 − dz² is +0.01, with z along the axis of Vzz. These counts move charge from anions to cations, so they compare only between sites with like neighbours, and to about 0.03 electron. A positive imbalance makes Vzz more positive, but uneven p orbitals, which aren't counted, often outweigh it.", "The gradient at Ir is less sure than the known error says.", "At Mn and P, a coarser mesh of k-points may change the gradient by up to a quarter, or by 0.04 × 10²¹ V/m² where it is small.", "Where the asymmetry is near 1, Vzz's sign and axis say little."]}, "run_times": {"this_property": ["r²SCAN single point with electric field gradients (12 atoms, 1,176 k-points, spin-polarised): 76 s on 16 vCPUs (Intel Xeon).", "r²SCAN single point with electric field gradients on a coarser k-mesh as a check (12 atoms, 540 k-points, spin-polarised): 89 s on 4 vCPUs (Intel Xeon).", "r²SCAN single point (12 atoms, 540 k-points, spin-polarised): 38 s on 16 vCPUs (AMD EPYC).", "Together these used 36 vCPU-minutes."]}}